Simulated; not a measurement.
{"formula": "AgBi2IrO8", "space_group": "Cmmm", "property": "Mössbauer parameters", "of": {"nucleus": "193Ir"}, "method": {"name": "r²SCAN", "program": "dft", "known_error": "These runs use the DFT code's usual PAW data, as the ground state did."}, "notes": ["The hyperfine field rests on the calculated magnetic order, leaves out its orbital and dipolar parts, which can be as large, and isn't given as a value. It has hardly been tested at this nucleus, and may be several times off.", "Spin–orbit coupling is left out, which can move the gradients at and beside Bi and Ir. In our tests it moved some heavy elements' by next to nothing, and Bi's in Bi₂Se₃ by over half.", "The gradients are those of the magnetic state, whose order, uneven filling of the orbitals or slight distortion can give a site a gradient or an asymmetry that the structure's symmetry forbids.", "The gradient at Ir depends on how its open d shell is filled, which spin–orbit coupling, left out here, can change. In our tests on four salts of Fe with nearly degenerate d orbitals, the splittings were mostly 1.6 to 3 times too large.", "The remaining notes are on the crystal's structure and ground state.", "Without a U, r²SCAN can turn an insulating oxide or halide with moments into a metal.", "The magnetic orders were compared without spin–orbit coupling, which is strong on Ir, and can change which is lowest.", "r²SCAN can give a metal moments that are too large, or that the real one lacks, and can choose the wrong order."], "values": {"sites": {"Ir": {"isomer_shift_mm_per_s": 0.26, "quadrupole_splitting_mm_per_s": -2.12, "Vzz_1e21_V_per_m2": -12.9, "asymmetry": 0.64, "Vzz_axis": "along c", "contact_hyperfine_field_T": null}}}, "structure": {"cell": {"a": 6.686, "b": 6.83, "c": 6.978}, "sites": [["Ag", "2a", 0, 0, 0], ["Bi", "4l", 0, 0.5, 0.251], ["Ir", "2d", 0, 0, 0.5], ["O", "4g", 0.3037, 0, 0], ["O", "4h", 0.2876, 0, 0.5], ["O", "8n", 0, 0.182, 0.2853]], "relaxed_in": "r²SCAN", "starting_structure": "a calculated one from the Alexandria database"}, "ground_state": {"method": "r²SCAN", "program": "dft", "energy_above_hull_meV_per_atom": 66, "magnetic_order": "antiferromagnetic"}, "notes_on_the_results": {"notes": ["The parameters are for atoms at rest. Velocities are for the γ ray of 73 keV. The splitting has the sign of eQVzz, for the ground level's tabulated quadrupole moment Q of +751 mb (Stone, IAEA, INDC(NDS)-0833, 2021).", "At Ir the calculation gives a contact hyperfine field of size 48.7 T.", "By Löwdin's projections in the DFT code, Ir's d orbitals hold 6.65 electrons, and dxy + dx²−y² − (dxz + dyz)/2 − dz² is −0.07, with z along the axis of Vzz. These counts move charge from anions to cations, so they compare only between sites with like neighbours, and to about 0.03 electron. A positive imbalance makes Vzz more positive, but uneven p orbitals, which aren't counted, often outweigh it.", "The isomer shift is against Ir metal, from the density at the nucleus by a straight line that is fitted to the measured shifts of 7 sites. So few sites make the known error itself unsure, and five of them are complex ions, which we calculated in salts of our own choice.", "The remaining notes are on the crystal's structure and ground state.", "The crystal's relaxation began in space group P2/m with 12 atoms in the primitive cell, and ended within 0.03 Å of the higher symmetry of space group Cmmm."]}, "run_times": {"this_property": ["r²SCAN single point with electric field gradients (24 atoms, 600 k-points, spin-polarised): 2.3 min on 16 vCPUs (Intel Xeon).", "r²SCAN single point with electric field gradients on a coarser k-mesh as a check (24 atoms, 288 k-points, spin-polarised): 2.8 min on 16 vCPUs (Intel Xeon).", "r²SCAN single point (24 atoms, 288 k-points, spin-polarised): 59 s on 16 vCPUs (AMD EPYC).", "Together these used 98 vCPU-minutes."]}}